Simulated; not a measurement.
{"formula": "Ag2PbO2", "space_group": "C2/c", "property": "electronic permittivity and Born charges", "method": {"name": "HSE06 perturbation theory, with the ions held, on the structure from r²SCAN", "program": "dft", "known_error": "In our tests of HSE06 on 19 crystals without moments, the electronic permittivity was typically 2% from the measured one, and at worst 35% too low."}, "notes": ["The indices and the reflectance, at normal incidence, hold well below the gap and above the vibrations, and the polarisability is by Clausius and Mossotti's relation. A single permittivity is a mean over directions, and the single index and the reflectance follow from the mean electronic permittivity. The principal indices are listed lowest first, and the birefringence is their spread.", "Tensors have x along a and y in the plane of a and b, and a Born tensor is that of the atom at its site's listed position, with a row for each direction of the field. An element's sites are numbered in the structure's order.", "The structure's stability wasn't tested in HSE06.", "The values leave out spin–orbit coupling.", "The remaining notes are on the crystal's structure and ground state.", "r²SCAN puts Cu's and Ag's filled d levels too high, so such a compound's gap is typically 0.8 to 1.5 eV too narrow, and can close."], "caution": "The crystal's structure or ground state is in some doubt; see the notes after the results.", "values": {"electronic_permittivity": 6.16, "refractive_index": 2.48, "principal_refractive_indices": [2.444, 2.494, 2.504], "birefringence": 0.059, "reflectance_below_the_gap": 0.181, "electronic_polarisability_Å3_per_formula_unit": 13.3, "electronic_permittivity_tensor": [[6.08, 0, -0.12], [0, 6.27, 0], [-0.12, 0, 6.12]], "born_charges_e": [{"site": "Ag1", "mean": 0.96, "tensor": [[1.05, -0.27, 0.65], [-0.14, 0.46, -0.28], [0.56, -0.33, 1.37]]}, {"site": "Ag2", "mean": 0.94, "tensor": [[0.73, -0.53, -0.21], [-0.52, 1.56, 0.25], [-0.09, 0.13, 0.52]]}, {"site": "Pb", "mean": 2.95, "tensor": [[3.38, 0, -0.5], [0, 2.61, 0], [-0.6, 0, 2.88]]}, {"site": "O", "mean": -2.43, "tensor": [[-2.58, -0.08, 0.03], [-0.01, -2.31, 0.58], [0.07, 0.75, -2.39]]}]}, "structure": {"cell": {"a": 9.174, "b": 8.901, "c": 6.084, "beta": 134.66}, "sites": [["Ag", "4a", 0, 0, 0], ["Ag", "4c", 0.25, 0.25, 0], ["Pb", "4e", 0, 0.3811, 0.25], ["O", "8f", 0.1915, 0.4451, 0.1209]], "relaxed_in": "r²SCAN", "starting_structure": "a measured one from the Crystallography Open Database"}, "ground_state": {"method": "r²SCAN", "program": "dft", "energy_above_hull_meV_per_atom": 0, "magnetic_order": "none"}, "notes_on_the_results": {"notes": ["The remaining notes are on the crystal's structure and ground state.", "Its cell's a ends 6% longer than in the measured structure from which it began, which is beyond the usual error."]}, "run_times": {"this_property": ["HSE06 single point (10 atoms, 3×3×3 k-mesh): 8 s on 16 vCPUs (AMD EPYC).", "HSE06 DFPT permittivity and Born charges with their ground state (10 atoms, 3×3×3 k-mesh, further k-points of its own for the field's response): 53 s on 16 vCPUs (AMD EPYC).", "Together these used 16 vCPU-minutes."]}}